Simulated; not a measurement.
{"material": "amorphous SiO₂/largely crystalline HfO₂ with an oxide layer of 50% Be and 50% Nb", "family": "dipole layers between amorphous silica and largely crystalline hafnia", "design": {"dopant": "Nb", "codopant": "Be", "share": 50}, "added_cations_1e14_per_cm2": {"Be": 3.63, "Nb": 3.63}, "method": "Learned potentials made this structure. NEP89 quenched the two films, and PET-MAD relaxed them, and then, with every mass set to 25 u, melted the middle of the stack at 5000 K, held it at 3200 K for 4.5 ps, cooled it to 1400 K in 9 ps and then to 100 K, and relaxed it. r²SCAN at 500 eV (PAW, Γ point, dipole correction) then relaxed it for up to 12 steps, towards 0.12 eV/Å. Atoms tagged 0 stayed where the potentials put them, and those tagged 2 moved as one body. The undoped stacks' and crystalline oxides' values were calculated beforehand in the DFT code, with the same PAW files. A threshold shift is the vacuum step of a blank, which is the same stack with a layer of HfO₂, less this stack's.", "check_against_measurements": "This method missed its check: for six elements, differences between mean shifts were 0.32 V off, where 0.25 was allowed and predicting no change gives 0.44. That supports a large change's direction, and not its size. The other quantities are unchecked. No measured shift was compared for Be. No measured shift was compared for Nb.", "limits": "There is no silicon channel, gate metal or fixed charge, and the layer was put at the interface by hand. The potentials have no explicit long-range electrostatics. PET-MAD's energies favour large dipoles more than r²SCAN's do, so it probably exaggerates differences between layers. The slab's free faces can set its gap. The melt's height is fixed by an assumed volume for each oxide, which the added thickness mostly repeats.", "note": "This is one small glass. Its step scatters from glass to glass by 0.6 to 1.2 V, depending on the layer, so only the mean of many is a prediction. A state's shares are as the DFT code divides it among the atoms, and another division would give other shares.", "zero_of_the_shifts": "The blank only adds HfO₂ to HfO₂, which should shift nothing, yet its vacuum step lies 0.26 ± 0.05 V from that of the stack with no layer, for an unknown cause. So the zero of these shifts is unsure by about that much, and those from the blank were mostly more negative than the measured ones. This layer's mean shift is negative from the blank and positive from the stack with no layer, so the calculation doesn't show which way it moves a threshold.", "threshold_shift_of_all_cells_V": {"mean": -0.103, "standard_error": 0.074, "cells": 126, "mean_from_the_stack_with_no_layer": 0.166}, "r2SCAN": {"vacuum_step_hafnia_less_silica_eV": -1.839, "slab_gap_eV": 3.495, "highest_filled_state_shares": {"Si": 0.02, "O": 0.95, "Hf": 0.01, "Be": 0.01, "Nb": 0.01}, "lowest_empty_state_shares": {"Si": 0.01, "O": 0.31, "Hf": 0.02, "Be": 0.01, "Nb": 0.65}, "threshold_shift_V": 0.007, "largest_force_left_eV_per_angstrom": 0.097, "dopants": {"Be": {"effective_coordination_number": 3.1, "oxygen_bond_angstrom": 1.552, "share_of_its_oxygens_on_Si": 0.45, "share_of_its_oxygens_on_Hf": 0.45}, "Nb": {"effective_coordination_number": 4.48, "oxygen_bond_angstrom": 1.917, "share_of_its_oxygens_on_Si": 0.41, "share_of_its_oxygens_on_Hf": 0.35}}, "Si_O_Si_bridges": 42, "oxygens_on_one_Si": 12, "O_O_bonds": 0}, "structure_from_the_learned_potentials": {"cell_angstrom": [10.5, 10.5, 29.0], "elements": "Si O O O O Si O Si O O O O O O O O Si O O O O Si Si O Si Si Si Si O O O O O O O O O Si O O O Si Si O O O Si O Si Si Si Si O O Si O O O O O O O Si Si O O Si Si O Si O O Hf O O O Hf O O Hf O Hf Hf Hf O O O Hf Hf Hf O O O O O O O O O O O Hf O Hf Hf O O O Hf Hf O Hf O Hf O O O O O Hf Hf O O O O O Hf O O O O Hf Hf O Hf O O O O O O O Hf Hf O O Be Be O O Be O Nb Nb O O O O O Be Nb Nb O O O O", "tags": "1111100110011010000000000111011101111111110010011001101101101011000000012121111111212112121212121221222211211111112122222122211122122111222212221111111111111111111111", "positions_angstrom": [[1.544, 7.842, 12.46], [6.147, 3.629, 11.706], [8.531, 10.212, 12.876], [2.641, 0.188, 12.655], [4.05, 0.03, 10.512], [8.188, 0.898, 6.975], [1.486, 5.811, 5.326], [2.694, 10.03, 11.232], [8.784, 7.669, 12.751], [5.612, 6.841, 7.323], [10.018, 4.666, 8.586], [8.228, 3.316, 10.217], [8.769, 5.29, 14.068], [2.063, 1.444, 7.946], [8.867, 9.114, 10.499], [3.98, 1.221, 5.998], [5.26, 0.381, 6.568], [0.76, 6.857, 7.642], [5.217, 0.581, 8.169], [10.128, 4.132, 6.079], [8.543, 2.496, 7.302], [6.962, 6.324, 8.121], [1.515, 7.2, 6.236], [6.756, 0.891, 6.163], [4.861, 9.972, 9.277], [1.288, 4.935, 11.416], [9.694, 2.716, 10.687], [8.81, 1.231, 13.361], [9.312, 0.175, 6.001], [1.537, 10.431, 10.168], [7.759, 5.604, 11.687], [4.491, 7.599, 15.308], [3.102, 7.544, 6.449], [0.354, 8.956, 12.357], [0.564, 4.316, 14.977], [8.31, 0.918, 17.998], [6.281, 9.424, 9.892], [0.53, 1.09, 15.629], [2.639, 8.39, 11.394], [10.38, 1.761, 9.522], [6.585, 5.352, 9.444], [6.206, 3.184, 13.283], [1.259, 4.335, 6.04], [4.125, 8.691, 8.584], [1.679, 5.501, 9.912], [7.865, 5.227, 7.256], [2.407, 1.551, 6.316], [0.825, 7.928, 17.91], [8.01, 6.34, 13.077], [0.943, 5.465, 8.463], [9.067, 4.085, 7.335], [7.762, 9.166, 9.306], [7.391, 2.032, 13.594], [0.387, 9.993, 7.865], [9.264, 9.029, 12.07], [6.281, 4.386, 14.309], [1.448, 0.438, 5.62], [9.564, 1.903, 12.097], [0.991, 6.343, 12.199], [7.754, 7.709, 8.554], [10.49, 4.038, 11.13], [8.077, 10.421, 8.32], [7.161, 4.464, 10.707], [3.071, 6.888, 14.942], [0.643, 8.482, 5.683], [5.111, 9.277, 6.244], [0.287, 9.986, 6.242], [4.492, 8.036, 7.127], [2.027, 2.975, 5.582], [0.948, 0.635, 8.867], [1.867, 4.512, 7.543], [3.086, 1.011, 18.06], [8.37, 9.76, 22.135], [3.279, 5.396, 14.374], [4.489, 9.753, 23.621], [5.863, 2.468, 19.332], [9.752, 1.077, 19.501], [5.866, 6.193, 19.903], [9.621, 1.082, 14.775], [2.202, 6.27, 18.4], [6.23, 4.524, 18.03], [4.753, 8.029, 19.538], [0.535, 0.999, 23.232], [2.079, 9.715, 17.982], [7.255, 1.011, 21.852], [3.398, 6.35, 20.034], [8.616, 9.685, 19.944], [5.787, 1.006, 23.246], [7.296, 6.18, 18.467], [3.127, 6.244, 22.141], [3.36, 9.728, 20.026], [1.68, 9.746, 23.66], [0.685, 6.289, 19.818], [4.489, 6.248, 23.623], [3.356, 8.098, 18.082], [1.682, 6.244, 23.66], [1.535, 1.722, 14.448], [6.934, 6.26, 23.674], [1.684, 2.745, 23.659], [3.44, 4.614, 18.152], [4.539, 4.504, 21.658], [0.537, 7.997, 23.236], [4.535, 1.001, 21.66], [0.536, 4.497, 23.235], [2.13, 2.939, 17.968], [5.84, 9.959, 16.482], [4.492, 2.756, 23.615], [5.98, 2.045, 16.558], [7.385, 2.846, 17.868], [10.007, 8.02, 19.542], [8.83, 4.662, 17.977], [4.488, 0.995, 19.573], [7.869, 8.72, 15.869], [10.12, 4.486, 19.529], [9.782, 1.011, 21.648], [3.371, 2.784, 19.98], [9.787, 8.005, 21.653], [4.54, 7.996, 21.663], [9.74, 9.76, 23.606], [5.786, 4.506, 23.248], [8.372, 6.26, 22.141], [9.943, 6.778, 15.996], [7.257, 8.008, 21.855], [6.935, 2.758, 23.668], [6.932, 9.758, 23.665], [3.615, 0.46, 15.239], [4.836, 4.38, 19.545], [5.845, 9.952, 19.317], [2.009, 0.996, 21.844], [9.741, 6.255, 23.614], [8.586, 2.826, 19.879], [8.37, 2.761, 22.137], [3.125, 9.747, 22.142], [0.526, 2.007, 16.968], [7.325, 9.557, 17.976], [0.927, 4.667, 17.897], [9.784, 4.508, 21.652], [2.013, 7.995, 21.851], [7.257, 4.513, 21.857], [2.009, 4.496, 21.846], [0.63, 2.637, 19.503], [9.743, 2.756, 23.608], [5.788, 8.004, 23.25], [3.125, 2.748, 22.137], [2.117, 6.716, 16.245], [8.392, 3.288, 16.038], [8.597, 7.434, 16.382], [2.613, 0.67, 14.026], [8.662, 6.276, 20.024], [2.898, 3.224, 16.036], [0.73, 7.359, 16.458], [0.59, 10.002, 19.298], [6.127, 8.591, 15.09], [9.358, 4.804, 15.826], [4.891, 2.308, 13.741], [5.908, 9.968, 13.942], [2.217, 7.839, 13.941], [1.088, 10.149, 16.211], [6.146, 7.808, 18.013], [6.692, 5.626, 15.01], [5.309, 1.026, 15.16], [2.224, 3.778, 14.415], [7.566, 6.073, 16.271], [8.658, 7.887, 18.015], [6.724, 6.893, 13.985], [2.188, 3.996, 12.403]]}, "structure_after_r2SCAN": {"cell_angstrom": [10.5, 10.5, 29.0], "elements": "Si O O O O Si O Si O O O O O O O O Si O O O O Si Si O Si Si Si Si O O O O O O O O O Si O O O Si Si O O O Si O Si Si Si Si O O Si O O O O O O O Si Si O O Si Si O Si O O Hf O O O Hf O O Hf O Hf Hf Hf O O O Hf Hf Hf O O O O O O O O O O O Hf O Hf Hf O O O Hf Hf O Hf O Hf O O O O O Hf Hf O O O O O Hf O O O O Hf Hf O Hf O O O O O O O Hf Hf O O Be Be O O Be O Nb Nb O O O O O Be Nb Nb O O O O", "tags": "1111100110011010000000000111011101111111110010011001101101101011000000012121111111212112121212121221222211211111112122222122211122122111222212221111111111111111111111", "positions_angstrom": [[1.44, 7.901, 12.363], [6.031, 3.672, 11.558], [8.359, 10.234, 12.779], [2.563, 0.215, 12.614], [4.054, 0.029, 10.518], [8.188, 0.898, 6.975], [1.486, 5.811, 5.326], [2.678, 10.048, 11.205], [8.722, 7.7, 12.643], [5.612, 6.841, 7.323], [10.018, 4.666, 8.586], [8.173, 3.338, 10.102], [8.588, 5.369, 13.925], [2.063, 1.444, 7.946], [8.883, 9.153, 10.433], [3.98, 1.221, 5.998], [5.26, 0.381, 6.568], [0.76, 6.857, 7.642], [5.217, 0.581, 8.169], [10.128, 4.132, 6.079], [8.543, 2.496, 7.302], [6.962, 6.324, 8.121], [1.515, 7.2, 6.236], [6.756, 0.891, 6.163], [4.861, 9.972, 9.277], [1.2, 4.975, 11.379], [9.627, 2.742, 10.609], [8.568, 1.277, 13.225], [9.312, 0.175, 6.001], [1.522, 10.456, 10.163], [7.729, 5.623, 11.521], [4.365, 7.62, 15.201], [3.102, 7.544, 6.449], [0.268, 9.034, 12.321], [0.383, 4.43, 14.84], [7.987, 1.131, 17.744], [6.276, 9.416, 9.892], [0.25, 1.204, 15.459], [2.561, 8.408, 11.31], [10.365, 1.777, 9.492], [6.486, 5.347, 9.368], [5.999, 3.249, 13.134], [1.259, 4.335, 6.04], [4.125, 8.691, 8.584], [1.66, 5.51, 9.907], [7.865, 5.227, 7.256], [2.407, 1.551, 6.316], [0.512, 8.139, 17.681], [7.88, 6.402, 12.892], [0.943, 5.465, 8.463], [9.067, 4.085, 7.335], [7.748, 9.17, 9.282], [7.14, 2.055, 13.445], [0.387, 9.993, 7.865], [9.186, 9.083, 12.011], [6.078, 4.466, 14.141], [1.448, 0.438, 5.62], [9.378, 1.925, 11.995], [0.887, 6.393, 12.142], [7.754, 7.709, 8.554], [10.41, 4.053, 11.128], [8.077, 10.421, 8.32], [7.089, 4.462, 10.596], [2.907, 6.984, 14.841], [0.643, 8.482, 5.683], [5.111, 9.277, 6.244], [0.287, 9.986, 6.242], [4.492, 8.036, 7.127], [2.027, 2.975, 5.582], [0.948, 0.635, 8.867], [1.867, 4.512, 7.543], [2.759, 1.206, 17.841], [7.989, 9.995, 21.861], [3.085, 5.477, 14.324], [4.108, 9.988, 23.347], [5.51, 2.701, 19.088], [9.424, 1.296, 19.228], [5.506, 6.404, 19.62], [9.329, 1.198, 14.66], [1.848, 6.468, 18.163], [5.903, 4.727, 17.759], [4.425, 8.248, 19.276], [0.154, 1.233, 22.958], [1.774, 9.908, 17.788], [6.874, 1.246, 21.577], [3.037, 6.591, 19.779], [8.254, 9.898, 19.67], [5.406, 1.241, 22.971], [6.96, 6.394, 18.19], [2.746, 6.479, 21.866], [3.004, 9.946, 19.759], [1.299, 9.981, 23.385], [0.321, 6.494, 19.566], [4.108, 6.482, 23.348], [3.048, 8.309, 17.828], [1.301, 6.478, 23.385], [1.264, 1.816, 14.288], [6.554, 6.494, 23.399], [1.304, 2.979, 23.384], [3.095, 4.837, 17.906], [4.158, 4.738, 21.383], [0.156, 8.231, 22.962], [4.154, 1.236, 21.386], [0.156, 4.731, 22.961], [1.818, 3.12, 17.785], [5.621, 10.08, 16.187], [4.111, 2.99, 23.34], [5.699, 2.17, 16.341], [7.054, 3.048, 17.609], [9.66, 8.24, 19.278], [8.507, 4.908, 17.746], [4.17, 1.209, 19.316], [7.652, 8.886, 15.542], [9.773, 4.699, 19.288], [9.401, 1.245, 21.374], [3.01, 3.008, 19.709], [9.406, 8.24, 21.378], [4.159, 8.23, 21.389], [9.359, 9.994, 23.332], [5.405, 4.741, 22.973], [7.992, 6.494, 21.866], [9.694, 6.958, 15.771], [6.876, 8.242, 21.581], [6.554, 2.992, 23.393], [6.551, 9.992, 23.39], [3.34, 0.575, 15.152], [4.503, 4.6, 19.274], [5.502, 10.184, 19.028], [1.628, 1.231, 21.57], [9.36, 6.489, 23.34], [8.231, 3.047, 19.605], [7.99, 2.995, 21.862], [2.744, 9.982, 21.868], [0.237, 2.095, 16.818], [7.025, 9.763, 17.719], [0.571, 4.842, 17.627], [9.403, 4.743, 21.377], [1.632, 8.229, 21.576], [6.876, 4.748, 21.582], [1.628, 4.73, 21.571], [0.281, 2.865, 19.296], [9.362, 2.991, 23.334], [5.407, 8.238, 22.975], [2.744, 2.982, 21.863], [1.844, 6.902, 16.063], [8.171, 3.464, 15.848], [8.33, 7.603, 16.118], [2.347, 0.745, 13.943], [8.29, 6.517, 19.766], [2.694, 3.267, 15.907], [0.463, 7.61, 16.206], [0.238, 10.209, 19.065], [5.929, 8.677, 14.784], [9.185, 4.959, 15.683], [4.647, 2.417, 13.56], [5.578, 10.049, 13.675], [2.135, 7.961, 13.821], [0.803, 10.247, 15.984], [5.849, 8.042, 17.791], [6.468, 5.752, 14.771], [5.029, 1.111, 14.961], [2.043, 3.857, 14.3], [7.286, 6.283, 16.026], [8.355, 8.095, 17.733], [6.53, 6.973, 13.68], [2.144, 4.048, 12.321]]}, "run_times": ["melt and quench of 2 cells with the learned potential PET-MAD, 64 runs (166 atoms): 3,505 to 8,430 s each on 4 vCPUs (AMD EPYC).", "r²SCAN relaxation, 128 runs (166 atoms): 115 to 928 s each on 16 vCPUs (AMD EPYC, Intel Xeon).", "HSE06 single point, 4 runs (166 atoms): 408 to 660 s each on 16 vCPUs (AMD EPYC, Intel Xeon)."]}